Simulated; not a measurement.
{"formula": "Rb2PtAs2", "space_group": "Cmcm", "property": "infrared spectrum", "method": {"name": "r²SCAN+rVV10, from the harmonic vibrations at Γ and the Born charges, with the response to a field in r²SCAN", "program": "dft", "known_error": "In our tests of r²SCAN on 200 measured infrared and Raman lines of 41 crystals, half of the frequencies were within 1.6% and nine in ten within 7%, soft ones worst, but no intensity was compared with a measurement."}, "notes": ["By symmetry, the optical modes are 4Ag + 4B1g + B2g + 3B3g, seen in Raman spectra alone; 4B1u + 5B2u + 4B3u, seen in infrared spectra alone; and 2Au, seen in neither.", "Only a few kinds of bond are examined in naming a mode's motion, so it may also stretch others.", "The lines are at their harmonic, transverse frequencies. Stability away from Γ wasn't calculated. Intensities are areas, averaged over directions and for a mole of the formula as it's written. A relative one has the largest as 100, and is null where symmetry forbids the line. Brackets give the direction of the field that is absorbed. Only the main shares of the kinetic energy are given.", "The values leave out spin–orbit coupling."], "caution": "Some of these results are doubtful; see the notes after them.", "values": {"infrared_active_lines": 13, "strongest_line_cm-1": 87, "its_intensity_km_per_mol": 69.1, "total_intensity_km_per_mol": 313, "highest_polar_longitudinal_frequency_cm-1": 282, "lines": [{"frequency_cm-1": 33, "symmetry": "Au", "relative_intensity": null, "raman_active": false, "kinetic_energy": "Pt 89%"}, {"frequency_cm-1": 47, "symmetry": "B1g", "relative_intensity": null, "raman_active": true, "kinetic_energy": "As 77%, Rb 23%"}, {"frequency_cm-1": 53, "symmetry": "B3u (∥ a)", "relative_intensity": 13, "raman_active": false, "kinetic_energy": "Pt 48%, Rb 33%, As 19%"}, {"frequency_cm-1": 56, "symmetry": "B1u (∥ c)", "relative_intensity": 16, "raman_active": false, "kinetic_energy": "Rb 92%"}, {"frequency_cm-1": 58, "symmetry": "B1g", "relative_intensity": null, "raman_active": true, "kinetic_energy": "Rb 83%, As 17%"}, {"frequency_cm-1": 66, "symmetry": "B1u (∥ c)", "relative_intensity": 17, "raman_active": false, "kinetic_energy": "Pt 61%, As 23%, Rb 16%"}, {"frequency_cm-1": 67, "symmetry": "B3g", "relative_intensity": null, "raman_active": true, "kinetic_energy": "Rb 100%"}, {"frequency_cm-1": 68, "symmetry": "B2u (∥ b)", "relative_intensity": 15, "raman_active": false, "kinetic_energy": "Rb 81%, Pt 18%"}, {"frequency_cm-1": 70, "symmetry": "Ag", "relative_intensity": null, "raman_active": true, "kinetic_energy": "Rb 98%"}, {"frequency_cm-1": 72, "symmetry": "B3u (∥ a)", "relative_intensity": 9, "raman_active": false, "kinetic_energy": "Rb 66%, As 34%"}, {"frequency_cm-1": 77, "symmetry": "B3g", "relative_intensity": null, "raman_active": true, "kinetic_energy": "Rb 97%"}, {"frequency_cm-1": 80, "symmetry": "B1u (∥ c)", "relative_intensity": 42, "raman_active": false, "kinetic_energy": "Rb 58%, Pt 41%"}, {"frequency_cm-1": 87, "symmetry": "B3u (∥ a)", "relative_intensity": 100, "raman_active": false, "kinetic_energy": "Rb 60%, As 38%"}, {"frequency_cm-1": 90, "symmetry": "B1g", "relative_intensity": null, "raman_active": true, "kinetic_energy": "Rb 92%"}, {"frequency_cm-1": 91, "symmetry": "B2u (∥ b)", "relative_intensity": 13, "raman_active": false, "kinetic_energy": "Pt 68%, As 27%"}, {"frequency_cm-1": 97, "symmetry": "Ag", "relative_intensity": null, "raman_active": true, "kinetic_energy": "Rb 98%"}, {"frequency_cm-1": 108, "symmetry": "B2u (∥ b)", "relative_intensity": 62, "raman_active": false, "kinetic_energy": "Rb 80%, Pt 17%"}, {"frequency_cm-1": 129, "symmetry": "B3u (∥ a)", "relative_intensity": 61, "raman_active": false, "kinetic_energy": "As 81%", "motion": "stretches Pt–As"}, {"frequency_cm-1": 137, "symmetry": "Au", "relative_intensity": null, "raman_active": false, "kinetic_energy": "As 89%", "motion": "stretches Pt–As"}, {"frequency_cm-1": 145, "symmetry": "B2g", "relative_intensity": null, "raman_active": true, "kinetic_energy": "As 100%", "motion": "stretches Pt–As"}, {"frequency_cm-1": 152, "symmetry": "Ag", "relative_intensity": null, "raman_active": true, "kinetic_energy": "As 97%"}, {"frequency_cm-1": 163, "symmetry": "B3g", "relative_intensity": null, "raman_active": true, "kinetic_energy": "As 97%", "motion": "stretches Pt–As"}, {"frequency_cm-1": 180, "symmetry": "B1g", "relative_intensity": null, "raman_active": true, "kinetic_energy": "As 98%", "motion": "stretches Pt–As"}, {"frequency_cm-1": 188, "symmetry": "B2u (∥ b)", "relative_intensity": 0, "raman_active": false, "kinetic_energy": "As 56%, Pt 44%", "motion": "stretches Pt–As"}, {"frequency_cm-1": 209, "symmetry": "B1u (∥ c)", "relative_intensity": 12, "raman_active": false, "kinetic_energy": "Pt 53%, As 46%", "motion": "stretches Pt–As"}, {"frequency_cm-1": 275, "symmetry": "B2u (∥ b)", "relative_intensity": 92, "raman_active": false, "kinetic_energy": "As 84%, Pt 16%", "motion": "stretches Pt–As and As–As"}, {"frequency_cm-1": 292, "symmetry": "Ag", "relative_intensity": null, "raman_active": true, "kinetic_energy": "As 100%", "motion": "stretches As–As and Pt–As"}]}, "structure": {"cell": {"a": 6.592, "b": 14.595, "c": 6.214}, "sites": [["Rb", "4c", 0, 0.2048, 0.25], ["Rb", "4c", 0, 0.5848, 0.25], ["Pt", "4a", 0, 0, 0], ["As", "8g", 0.1837, 0.8937, 0.25]], "relaxed_in": "r²SCAN+rVV10", "starting_structure": "a calculated one from the Materials Project"}, "ground_state": {"method": "r²SCAN+rVV10", "program": "dft", "energy_above_hull_meV_per_atom": 0, "magnetic_order": "none"}, "notes_on_the_results": {"notes": ["The second strongest line, at 275 cm⁻¹, is 92% as strong as the strongest, so a small error could make them change places.", "The Born charges, as means over directions and each element's atoms, are 1.28 for Rb, −0.24 for Pt and −1.16 for As. A line's dipole needn't follow from the mean Born charges, since their principal values run from 0.80 to 1.77 for Rb, from −1.24 to 0.59 for Pt and from −2.46 to −0.17 for As.", "The remaining notes are on the crystal's structure and ground state.", "An estimate puts this formula's other structure higher. It rests on a stored DFT result in the DFT code's r²SCAN, shifted by a fit to the scale of the DFT code's r²SCAN+rVV10. Only the shift depends on a structure that a learned potential relaxed.", "At its size, the gap in r²SCAN+rVV10 is typically 20 to 40% too narrow, by our tests, and can be under half the real one."]}, "run_times": {"this_property": ["r²SCAN+rVV10 finite-difference Γ-point phonons with their ground state (10 atoms, 128 k-points): 1.7 min on 16 vCPUs (Intel Xeon).", "r²SCAN DFPT permittivity and Born charges with their ground state (10 atoms, 128 k-points, 648-point k-mesh for the density and further k-points of its own for the field's response): 2.1 min on 16 vCPUs (AMD EPYC).", "Together these used 62 vCPU-minutes."]}}